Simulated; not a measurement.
{"formula": "Ag2HgSiO4", "space_group": "Fmm2", "property": "band gap", "method": {"name": "HSE06, without phonons or spin–orbit coupling, but for the values that name the coupling", "program": "dft", "known_error": "In our tests on 80 compounds of Cu or Ag, HSE06 missed the measured gap by 0.35 eV on average, and was usually too narrow."}, "notes": ["HSE06's band edges were sought on its k-mesh, at points where the ground state's bands lie at or near their edges, and where its own levels pointed to a narrower gap. So a place that symmetry doesn't fix is usually taken from those bands, and is only rough.", "The change that spin–orbit coupling makes to the gap is from HSE06 made self-consistent with it.", "Coordinates of k are in the reciprocal axes of the conventional cell."], "values": {"band_gap_eV": 1.15, "gap_type": "indirect", "valence_top_at": "near k = (0.57, 0.5, 0)", "conduction_bottom_at": "Γ", "least_direct_gap_eV": 1.51, "least_direct_gap_at": "Γ", "band_gap_with_spin_orbit_eV": 1.09, "least_direct_gap_with_spin_orbit_eV": 1.49}, "structure": {"cell": {"a": 6.554, "b": 6.69, "c": 10.486}, "sites": [["Ag", "8b", 0.25, 0.25, 0], ["Hg", "4a", 0, 0, 0.2172], ["Si", "4a", 0, 0, 0.7628], ["O", "8c", 0, 0.1924, 0.6644], ["O", "8d", 0.2049, 0, 0.8502]], "relaxed_in": "r²SCAN", "starting_structure": "a calculated one from the Alexandria database"}, "ground_state": {"method": "r²SCAN", "program": "dft", "energy_above_hull_meV_per_atom": 81, "band_gap_eV": 0.09, "band_gap_with_spin_orbit_eV": 0.0, "magnetic_order": "none"}, "run_times": {"this_property": ["HSE06 single point with band energies (8 atoms, 128 k-points, bands at 1 k-point): 16 s on 16 vCPUs (AMD EPYC).", "HSE06+SOC single point with band energies (8 atoms, 128 k-points, bands at 2 k-points): 3.0 min on 16 vCPUs (AMD EPYC).", "Together these used 52 vCPU-minutes."]}}